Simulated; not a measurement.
{"conductor": "Ir (fcc)", "grain_boundary": "asymmetric 56.4° tilt boundary about [111], (-5 9 -4)/(-18 7 11)", "series": ["Asymmetric tilt boundaries about [111] in Ir (fcc)", "The asymmetric 56.4° tilt boundary about [111], (-5 9 -4)/(-18 7 11) in cubic conductors"], "method_of_the_energies": "Plane-wave PAW DFT in our DFT code, at 0 K, without vibrations or spin–orbit coupling. The periodic cell has 359 atoms, and two boundaries about 16 Å apart, which an inversion makes alike. r²SCAN relaxed its atoms (to 0.015 eV/Å, on a coarser mesh, and without the program's test for saddles) and its third vector. The energies are single points on a mesh of 12 k-points in the whole zone, in a single layer along the normal, with a Gaussian smearing of 0.15 eV extrapolated to none, and with the search for lower electronic states on. Those in PBEsol and RPBE are on r²SCAN's structures, scaled evenly to each method's own bulk volume. The plane waves fade out smoothly around 570 eV in r²SCAN, 450 eV in PBEsol and 450 eV in RPBE. The boundary's energy is the excess over the perfect crystal, strained as each grain is, on the same k-points in the plane, so that much of their error cancels.", "method_of_the_resistance": "Landauer transmission at zero bias between two semi-infinite perfect crystals, from plane-wave PAW DFT in our DFT code, in r²SCAN, PBEsol and LAK (the meta-GGA of Lebeda, Aschebrock and Kümmel), all on one structure. The junction's potential comes from a slab of 525 atoms, with about 15 Å or more of each crystal, k-points that span 38 Å or more, a Gaussian smearing of 0.1 eV and no search for lower electronic states. Each crystal's potential comes from a bulk run of its own. The plane waves fade out smoothly around 570 eV in r²SCAN, 330 eV in PBEsol and 570 eV in LAK. The conductance per area, G, is averaged over the electrons' energies at 300 K, with the atoms at rest, and is summed over 30 inequivalent k-points in r²SCAN, on a fixed mesh of 14×4. With G₁ and G₂ the perfect crystals' ballistic conductances, the specific resistance is 1/G − (1/G₁ + 1/G₂)/2, a formula that takes the arriving electrons' directions to be randomised. 1 fΩ m² is 10⁻¹⁵ Ω m². The junction is one boundary of the periodic cell, cut midway to the next on each side, and not relaxed again. The program's second, refined self-consistent run was left out.", "structure_found_by": "Learned potentials only proposed the structures. 2 independent searches, and one more from their best, made 1,105 trials on the learned NEP89 and PET-MAD-XS, many with annealing, that varied the grains' slide and the boundary's number of atoms. The learned PET-MAD ranked the best. r²SCAN relaxed 5 candidates, and this is the lowest that ended soundly, as the relaxation's mesh ranked them. No larger repeat was tried, and the search kept the boundary to a layer about 10 Å thick.", "tests": "These tests began from our usual meshes, which have a single layer of k-points along the normal. We tested one randomly drawn high-angle boundary in each of nine conductors, in r²SCAN. Grains about 1.7 times as thick changed the energy by at most 3%. Outside MoSi2, they changed the resistance by 4% in Cu and by under 2% in the rest. In six, 18 Å of each crystal in place of 11, and a finer sum over k-points, each changed the resistance by under 1%. MoSi2's changed by 7% with a longer slab and by 2% with a finer sum. Searches twice as long, from other seeds, changed the energy by at most 1.9% for eight boundaries in elemental metals and eight in compounds, but two of their resistances by 5 and 9%. For one boundary each in CoAl, RhAl, IrAl, NiSi and NiSi2, 22 Å of each crystal in place of 15 changed the resistance by at most 0.4%, though a crystal's potential had strayed by up to 0.5 eV. On 15 ordered grain boundaries in 11 conductors, 25 Å of each crystal in the slab changed the resistance by at most 0.5%. As a second code, SIESTA with TBtrans repeated 21 of our smaller general boundaries and faults in PBEsol, on the same structures and by the same formula. Of those, 9 had guests, and all were drawn at random. Our DFT code's whole resistance differed from SIESTA's by a median 0.9%, and by at most 19%.", "lab_check": "This method missed its lab check. As a share of what measured polycrystals show for each boundary crossed, which is itself uncertain by up to twofold, the median resistance of three to five clean general boundaries was about 110% in Al, 30% in Cu and 30% in Ni. Against less certain measurements it was about 110% in Ag, 50% in Au and 90% in Mo. In Zn the search gave too few boundaries to compare. Earlier studies by this method missed too, as real boundaries in bulk metals resisted more than the calculated ones. These energies haven't been compared with measurements.", "geometry": {"chosen": "As one of a series of tilts about [111], with unlike planes on the two sides.", "lower grain": {"plane": "(-5 9 -4)", "along_x": "[-1 -1 -1]"}, "upper grain": {"plane": "(-18 7 11)", "along_x": "[-1 -1 -1]"}, "disorientation_deg": 56.4, "that_smallest_equivalent_rotation's_axis_from_the_boundary's_normal_deg": 90, "within_Brandon's_limit_of": "Σ3, at 3.6° from it", "largest_strain_of_either_grain_in_the_plane_percent": 0.31, "r²SCAN_lattice_constants_A": [3.845, 3.845, 3.845]}, "doubts": ["Some of these results are doubtful; see the notes after them."], "energy_J_m2": {"r²SCAN": 1.42, "PBEsol": 1.56, "RPBE": 1.31}, "resistance": {"r²SCAN": {"specific_resistance_fOhm_m2": 0.617, "conductance_per_fOhm_m2": 0.8951, "perfect_crystal's_ballistic_conductance_per_fOhm_m2": {"lower grain": 2.0, "upper grain": 2.01}, "percent_of_channels_reflected": {"lower grain": 55.1, "upper grain": 55.4}, "percent_that_must_reflect_for_want_of_a_channel_at_the_same_wavevector_of_this_cell": {"lower grain": 2.0, "upper grain": 3.0}, "change_in_the_resistance_on_every_other_k_point_percent": -0.8}, "PBEsol": {"specific_resistance_fOhm_m2": 0.605, "conductance_per_fOhm_m2": 0.9075, "perfect_crystal's_ballistic_conductance_per_fOhm_m2": {"lower grain": 2.01, "upper grain": 2.02}, "percent_of_channels_reflected": {"lower grain": 54.8, "upper grain": 55.0}, "percent_that_must_reflect_for_want_of_a_channel_at_the_same_wavevector_of_this_cell": {"lower grain": 2.0, "upper grain": 3.0}, "change_in_the_resistance_on_every_other_k_point_percent": -0.4}, "LAK": {"specific_resistance_fOhm_m2": 0.648, "conductance_per_fOhm_m2": 0.8654, "perfect_crystal's_ballistic_conductance_per_fOhm_m2": {"lower grain": 1.96, "upper grain": 1.98}, "percent_of_channels_reflected": {"lower grain": 55.9, "upper grain": 56.2}, "percent_that_must_reflect_for_want_of_a_channel_at_the_same_wavevector_of_this_cell": {"lower grain": 2.0, "upper grain": 3.0}, "change_in_the_resistance_on_every_other_k_point_percent": -1.2}, "PBEsol+SOC": {"no_result": "It ran out of memory."}}, "its_range_across_methods_as_percent_of_their_mean": 6.9, "resistivity_that_one_such_boundary_across_a_line_every_10_nm_would_add_uOhm_cm": {"r²SCAN": 6.17, "PBEsol": 6.05, "LAK": 6.48}, "resistance_over_that_of_a_wall_that_scatters_every_electron_at_random": {"r²SCAN": 1.2, "PBEsol": 1.2, "LAK": 1.3}, "copper_by_the_same_methods": {"of": "the same boundary", "specific_resistance_fOhm_m2": {"r²SCAN": 0.151, "PBEsol": 0.15, "LAK": 0.155}, "this_one's_over_that": {"r²SCAN": 4.1, "PBEsol": 4.0, "LAK": 4.2}}, "another_form_of_this_boundary": {"about": "In r²SCAN, the next form, as the relaxation's mesh ranked them.", "energy_J_m2": 1.44, "specific_resistance_fOhm_m2": 0.646}, "the_boundary": {"about": "In r²SCAN, against the perfect crystal with as many atoms. An atom is disturbed if its dozen or so nearest neighbours lie, as a root mean square, over 0.27 Å from their places on either side.", "repeat's_area_A2": 163.8, "excess_volume_A3_per_A2": 0.29, "disturbed_atoms_per_nm2": 34.2, "thickness_of_their_layer_A": 6.2, "change_in_pairs_within_3.28_A_per_nm2": {"Ir–Ir": -23.8}, "shortest_distances_A": {"Ir–Ir": {"here": 2.44, "in_the_bulk": 2.72}}, "roomiest_hole's_distance_to_its_atoms_A": {"here": 2.25, "in_the_bulk": 1.92}}, "structure": {"repeat_in_the_plane_A": [[6.6597, 0.0, 0.0], [-2.2199, 24.5947, 0.0]], "lower_crystal": {"fills_the_heights_below_A": 0.0, "vectors_A": [[6.6597, 0.0, 0.0], [2.2199, 12.2974, 0.0], [0.0001, 2.7216, 0.1739]], "atoms_A": [["Ir", 0.0, 19.807, 0.087]]}, "atoms_between_A": [["Ir", -0.018, 19.807, -0.025], ["Ir", -0.007, 22.528, 0.218], ["Ir", 4.458, 7.506, 0.221], ["Ir", 4.453, 10.231, 0.351], ["Ir", 4.435, 12.938, 0.394], ["Ir", 2.224, 0.651, 0.482], ["Ir", 4.416, 15.66, 0.492], ["Ir", 4.412, 18.386, 0.634], ["Ir", 2.234, 3.372, 0.739], ["Ir", 4.42, 21.118, 0.843], ["Ir", 2.242, 6.096, 0.958], ["Ir", 4.431, 23.837, 1.101], ["Ir", 2.24, 8.814, 1.101], ["Ir", 2.228, 11.534, 1.155], ["Ir", 2.205, 14.262, 1.213], ["Ir", 2.193, 16.991, 1.32], ["Ir", 0.002, 1.962, 1.363], ["Ir", 2.199, 19.713, 1.496], ["Ir", 0.011, 4.689, 1.603], ["Ir", 2.209, 22.427, 1.74], ["Ir", 0.013, 7.421, 1.792], ["Ir", 0.011, 10.134, 1.929], ["Ir", -0.009, 12.855, 1.991], ["Ir", 4.441, 0.548, 2.004], ["Ir", -0.017, 15.571, 2.058], ["Ir", -0.02, 18.295, 2.211], ["Ir", 4.449, 3.269, 2.261], ["Ir", -0.005, 21.013, 2.435], ["Ir", 4.458, 5.996, 2.488], ["Ir", 4.456, 8.718, 2.656], ["Ir", 0.005, 23.724, 2.694], ["Ir", 4.447, 11.44, 2.773], ["Ir", 4.438, 14.151, 2.781], ["Ir", 4.426, 16.879, 2.861], ["Ir", 2.233, 1.847, 2.957], ["Ir", 4.432, 19.611, 3.028], ["Ir", 2.243, 4.575, 3.202], ["Ir", 4.441, 22.316, 3.277], ["Ir", 2.246, 7.309, 3.401], ["Ir", 2.243, 10.028, 3.481], ["Ir", 2.217, 12.746, 3.498], ["Ir", 0.012, 0.437, 3.543], ["Ir", 2.197, 15.486, 3.575], ["Ir", 2.195, 18.211, 3.747], ["Ir", 0.018, 3.165, 3.8], ["Ir", 2.208, 20.918, 3.984], ["Ir", 0.025, 5.901, 4.036], ["Ir", 0.023, 8.626, 4.228], ["Ir", 2.217, 23.622, 4.246], ["Ir", -0.012, 11.346, 4.348], ["Ir", -0.017, 14.079, 4.384], ["Ir", 0.018, 16.793, 4.475], ["Ir", 4.446, 1.741, 4.514], ["Ir", 0.012, 19.497, 4.686], ["Ir", 4.453, 4.471, 4.768], ["Ir", 0.017, 22.198, 4.941], ["Ir", 4.446, 7.203, 4.999], ["Ir", 4.439, 15.386, 5.106], ["Ir", 4.471, 9.93, 5.162], ["Ir", 2.242, 0.312, 5.206], ["Ir", 4.415, 18.124, 5.214], ["Ir", 4.517, 12.694, 5.316], ["Ir", 4.431, 20.812, 5.455], ["Ir", 2.247, 3.04, 5.461], ["Ir", 2.243, 5.782, 5.698], ["Ir", 4.442, 23.502, 5.719], ["Ir", 2.29, 14.009, 5.745], ["Ir", 2.221, 11.291, 5.78], ["Ir", 2.282, 16.707, 5.897], ["Ir", 2.235, 8.526, 5.906], ["Ir", 0.009, 1.624, 5.982], ["Ir", 2.273, 19.39, 6.138], ["Ir", 0.015, 4.35, 6.24], ["Ir", 2.271, 22.079, 6.401], ["Ir", 0.01, 7.101, 6.488], ["Ir", 0.223, 12.664, 6.617], ["Ir", 4.497, 0.184, 6.671], ["Ir", 0.07, 9.877, 6.713], ["Ir", 4.498, 2.899, 6.939], ["Ir", -1.041, 16.638, 6.943], ["Ir", 4.49, 5.63, 7.196], ["Ir", -1.048, 19.298, 7.201], ["Ir", 4.478, 8.363, 7.455], ["Ir", -1.055, 21.979, 7.479], ["Ir", 1.009, 15.199, 7.541], ["Ir", 3.895, 10.924, 7.594], ["Ir", 1.16, 0.091, 7.756], ["Ir", 1.102, 17.884, 7.881], ["Ir", 3.468, 13.751, 7.958], ["Ir", 1.159, 2.79, 8.026], ["Ir", 1.107, 20.56, 8.162], ["Ir", 1.155, 5.509, 8.294], ["Ir", 3.358, 16.443, 8.338], ["Ir", 1.109, 23.247, 8.439], ["Ir", 1.133, 8.241, 8.579], ["Ir", 3.354, 19.145, 8.65], ["Ir", -1.077, 12.41, 8.669], ["Ir", 3.334, 1.349, 8.715], ["Ir", 3.345, 21.831, 8.938], ["Ir", 1.119, 10.905, 8.973], ["Ir", -1.122, 15.029, 8.98], ["Ir", 3.343, 4.057, 8.989], ["Ir", 3.345, 24.521, 9.227], ["Ir", 3.353, 6.762, 9.276], ["Ir", -1.121, 17.71, 9.327], ["Ir", 5.569, 2.619, 9.512], ["Ir", 1.157, 13.544, 9.515], ["Ir", 3.377, 9.425, 9.617], ["Ir", -1.117, 20.404, 9.624], ["Ir", 5.571, 5.322, 9.797], ["Ir", -1.115, 23.084, 9.906], ["Ir", 1.117, 16.248, 9.963], ["Ir", 3.326, 12.09, 10.018], ["Ir", 5.582, 8.02, 10.13], ["Ir", 1.11, 1.177, 10.192], ["Ir", 1.114, 18.949, 10.304], ["Ir", 3.335, 14.801, 10.466], ["Ir", 1.118, 3.877, 10.468], ["Ir", 1.114, 21.635, 10.605], ["Ir", 5.602, 10.669, 10.621], ["Ir", 1.129, 6.565, 10.758], ["Ir", 3.332, 17.513, 10.842], ["Ir", 1.117, 24.321, 10.896], ["Ir", -1.088, 13.367, 11.088], ["Ir", 1.142, 9.234, 11.131], ["Ir", 3.334, 20.207, 11.161], ["Ir", 3.343, 2.417, 11.178], ["Ir", 3.336, 22.892, 11.464], ["Ir", 3.355, 5.109, 11.469], ["Ir", -1.108, 16.068, 11.468], ["Ir", 1.135, 11.898, 11.608], ["Ir", 5.56, 0.981, 11.757], ["Ir", 3.361, 7.786, 11.793], ["Ir", -1.113, 18.769, 11.816], ["Ir", 1.115, 14.6, 12.034], ["Ir", 5.571, 3.667, 12.047], ["Ir", -1.117, 21.451, 12.125], ["Ir", 3.367, 10.467, 12.16], ["Ir", 5.583, 6.35, 12.36], ["Ir", 1.106, 17.315, 12.417], ["Ir", -1.112, 24.134, 12.428], ["Ir", 3.354, 13.17, 12.584], ["Ir", 1.114, 2.223, 12.716], ["Ir", 5.586, 9.018, 12.727], ["Ir", 1.1, 20.008, 12.754], ["Ir", 3.335, 15.873, 12.972], ["Ir", 1.127, 4.907, 13.013], ["Ir", 1.101, 22.691, 13.066], ["Ir", 5.575, 11.703, 13.159], ["Ir", 3.327, 18.572, 13.329], ["Ir", 1.135, 7.589, 13.334], ["Ir", 3.328, 0.778, 13.364], ["Ir", -1.099, 14.416, 13.572], ["Ir", 3.339, 3.462, 13.652], ["Ir", 3.329, 21.258, 13.66], ["Ir", 1.138, 10.254, 13.734], ["Ir", -1.11, 17.115, 13.939], ["Ir", 3.35, 6.137, 13.969], ["Ir", 3.333, 23.938, 13.969], ["Ir", 1.131, 12.947, 14.133], ["Ir", 5.562, 2.021, 14.266], ["Ir", -1.114, 19.814, 14.302], ["Ir", 3.358, 8.816, 14.308], ["Ir", 1.116, 15.658, 14.518], ["Ir", 5.574, 4.701, 14.563], ["Ir", -1.113, 22.498, 14.628], ["Ir", 3.35, 11.505, 14.692], ["Ir", 1.105, 18.368, 14.902], ["Ir", 5.582, 7.367, 14.907], ["Ir", 1.115, 0.579, 14.936], ["Ir", 3.345, 14.217, 15.09], ["Ir", 1.127, 3.257, 15.231], ["Ir", 1.108, 21.053, 15.246], ["Ir", 5.577, 10.046, 15.264], ["Ir", 3.33, 16.927, 15.474], ["Ir", 1.137, 5.935, 15.538], ["Ir", 1.111, 23.731, 15.563], ["Ir", -1.093, 12.746, 15.648], ["Ir", 3.326, 19.616, 15.84], ["Ir", 3.343, 1.815, 15.86]], "upper_crystal": {"fills_the_heights_above_A": 15.903, "vectors_A": [[6.6597, 0.0, 0.0], [-2.2199, 24.5947, 0.0], [-2.2198, 6.8208, 0.0866]], "atoms_A": [["Ir", 3.343, 1.815, 15.86]]}}, "notes_on_the_results": {"doubts": ["Atoms in the middle between the two boundaries lie up to 0.2 Å from the crystal's sites, so the junction is strained where it meets the perfect crystals, and a longer cell may give other values.", "In r²SCAN, PBEsol and LAK: a crystal's potential in the slab strays from its bulk's by over 0.15 eV somewhere, so the slab may be too short."]}, "run_times": ["r²SCAN relaxation of the bulk, in our DFT code (1 atoms): 6 s on 16 vCPUs (AMD EPYC).", "r²SCAN relaxation of the two strained crystals, in our DFT code (1 atoms): 22 s on one H200.", "search for the boundary's low forms, on the learned potentials NEP89, PET-MAD-XS and PET-MAD, 3 runs: 2,980 to 3,068 s each on 32 vCPUs (AMD EPYC).", "r²SCAN relaxation of a form of the boundary, in our DFT code, 5 runs (356 to 359 atoms): 21 to 26 s each on one H200.", "r²SCAN single points of the grains' perfect crystals, in our DFT code, 2 runs (1 atoms): 6 to 12 s each on one H200.", "r²SCAN single point of the bicrystal, in our DFT code, 2 runs (356 to 359 atoms): 133 s each on one H200.", "PBEsol relaxation of the bulk, in our DFT code (1 atoms): 6 s on 16 vCPUs (AMD EPYC).", "PBEsol single point of the bicrystal, in our DFT code (359 atoms): 49 s on one H200.", "PBEsol single points of the grains' perfect crystals, in our DFT code (1 atoms): 14 s on one H200.", "RPBE relaxation of the bulk, in our DFT code (1 atoms): 9 s on 16 vCPUs (AMD EPYC).", "RPBE single point of the bicrystal, in our DFT code (359 atoms): 58 s on one H200.", "RPBE single points of the grains' perfect crystals, in our DFT code (1 atoms): 16 s on one H200.", "transmission in our DFT code, with no result as it ran out of memory, 3 runs: 52 to 155 s each on one H100.", "r²SCAN transmission in our DFT code, in which at least one calculation stopped for want of memory: 7 s on 32 vCPUs (AMD EPYC).", "r²SCAN transmission in our DFT code (525 atoms): 2,593 s on one H100.", "PBEsol transmission in our DFT code, 2 runs (433 to 525 atoms): 504 to 599 s each on one H200.", "LAK transmission in our DFT code, 2 runs (433 to 525 atoms): 1,029 to 2,269 s each on one H200.", "transmission in our DFT code, with no result as it ran out of memory, 2 runs: 53 to 187 s each on one H200.", "PBEsol+SOC transmission in our DFT code, in which at least one calculation stopped for want of memory, 6 runs: 4 to 1,035 s each on 32 vCPUs (AMD EPYC, Intel Xeon).", "r²SCAN transmission in our DFT code, 2 runs (433 to 524 atoms): 1,010 to 1,653 s each on one H200."]}